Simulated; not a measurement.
{"formula": "NiIrB", "space_group": "Fdd2", "property": "magnetocrystalline anisotropy and orbital moments", "method": {"name": "r²SCAN with spin–orbit coupling, in the projected form, by second variation, summed by tetrahedra, without the spins' canting", "program": "dft", "known_error": "On 20 ferromagnetic metals in our tests, given their measured structures and orders, it had the measured easy direction for 16 and the anisotropy constant within a factor of two for 10, but another order can reverse its sign. r²SCAN has no unique form for spins that can tilt. On 60 random magnets with small cells, in the DFT code but with smearing, older PAW data and coarser k-meshes, the spin–orbit part in its multicollinear form, which we trust less, differed from the projected form's by a median of 21%, and had the other sign for 6."}, "notes": ["With so heavy an element, second variation can be a third off a self-consistent result.", "The anisotropy is for 0 K, and includes the dipolar energy. We haven't tested the orbital moments against measurements."], "caution": "The crystal's structure or ground state is in some doubt; see the notes after the results.", "structure": {"cell": {"a": 8.402, "b": 9.746, "c": 6.524}, "sites": [["Ni", "16b", 0.0746, 0.1143, 0], ["Ir", "16b", 0.0272, 0.1356, 0.4266], ["B", "16b", 0.0483, 0.2217, 0.7108]], "relaxed_in": "r²SCAN", "starting_structure": "a calculated one, made by putting other elements into a structure from the Materials Project or the Crystallography Open Database and relaxing it with the learned potential PET-OMat"}, "values": {"anisotropy_constant_MJ_per_m3": 0.45, "anisotropy_energy_meV_per_magnetic_atom": 0.094, "easy_axis": "c", "hard_axis": "a", "direction_is_clear_of_the_k_point_error": true, "spin_magnetisation_T": 0.14, "orbital_moments_μB": {"spins along c": {"Ni": 0.021, "Ir": 0.012}, "spins along b": {"Ni": 0.018, "Ir": 0.013}}}, "ground_state": {"method": "r²SCAN", "program": "dft", "energy_above_hull_meV_per_atom": 24, "magnetic_order": "ferromagnetic", "kind_of_order_is_decided_in_this_method": false}, "notes_on_the_results": {"notes": ["Spin–orbit coupling is added to the collinear state by second variation. In r²SCAN the spin moments within atomic spheres are Ni 0.39, Ir 0.04 μB.", "The easiest direction is c. Spins along b cost 0.094 meV per magnetic atom more, and along a, the hardest, 0.166. The barrier between the first two is K = 0.45 MJ/m³, to within about 0.13 from the k-points and how they are summed.", "In meV per magnetic atom, the energy along b less that along c is made of +0.0385 from spin–orbit coupling in second variation with smearing, +0.0558 from removing the smearing and −0.0003 from the dipolar fields between the atoms (without a sample's shape). Half the change in each element's spin–orbit energy is Ni −0.0020, Ir −0.0284, B +0.0000. That splits what two elements cause together equally between them, and would add up to the first part if second order were exact. Here the shares add up to −0.0304, which is far from it, so they are at best a rough guide to which element causes the anisotropy.", "Orbital moments are means over a site's atoms, projected on orthogonalised (Löwdin) atomic orbitals, in second variation, and positive where parallel to the atom's spin.", "The anisotropy field 2|K|/M would be 8.2 T and the hardness 5.43, but no field, magnetic hardness or energy product is given as a value where μ₀M is under 0.2 T.", "The dipolar part is summed over the spin density of the run without spin–orbit coupling. It leaves out each atom's field on itself, taking an atom to be all the points that lie nearest to it.", "In its projected form, r²SCAN sees the spin density only along the direction that is being tested, so a tilt of the spins away from that direction has no exchange field. Symmetry lets the spins cant when they lie along some of these directions. The projected form leaves out the energy of that canting, which can exceed the whole anisotropy, and reverse its sign.", "By the DFT code's own check, second variation's spin–orbit part may be off even in sign, through terms of higher order in the coupling or too coarse a k-mesh.", "The finest k-mesh has 9,261 points. The directions' energies are summed on it by tetrahedra, which have no smearing but converge more slowly with the k-mesh. The density, the spin and orbital moments and the elements' shares have a Gaussian smearing of 0.1 eV. The PAW data and the cutoff, of 627 eV, are the defaults of the DFT code.", "The remaining notes are on the crystal's structure and ground state.", "The magnetic order is undecided, since the lowest states are too close to rank with confidence. DFT often gives a metal weak moments that the real one lacks, so this one's may not be real."]}, "run_times": {"this_property": ["r²SCAN single point (12 atoms, 7×7×7 k-mesh, spin-polarised): 35 s on 8 vCPUs (Intel Xeon).", "NumPy and SciPy, dipolar sum over the spin density: 4 s on 8 vCPUs (Intel Xeon).", "r²SCAN single point with force-theorem magnetic anisotropy, continued from the converged state, 2 runs (12 atoms, 7×7×7 k-mesh, spin-polarised): 5.1 min (14×14×14 k-mesh for the non-self-consistent bands) and 15 min (21×21×21 k-mesh for the non-self-consistent bands) on 8 vCPUs (Intel Xeon).", "Together these used 2.7 vCPU-hours."]}}